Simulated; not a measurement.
{"formula": "EuAu2Cl8", "space_group": "I422", "property": "band gap", "method": {"name": "HSE06, without phonons or spin–orbit coupling", "program": "our DFT code", "known_error": "In our tests on three rock-salt chalcogenides of divalent europium, HSE06's gap was 1 to 1.5 eV narrower than the measured one, and we have no test on its other compounds."}, "notes": ["Whether the gap is direct is judged in the zone of the magnetic cell, which is twice as large as the crystal's primitive cell and folds its bands.", "With divalent europium this gap depends on the code: VASP's is usually about 0.3 eV narrower than our DFT code's.", "HSE06 with spin–orbit coupling isn't set up here for magnets.", "Spin–orbit coupling, which is left out, may change this gap.", "The remaining notes are on the crystal's structure and ground state.", "r²SCAN can make the volume of a compound of divalent Eu 5% too small."], "caution": "The crystal's structure or ground state is in some doubt; see the notes after the results.", "values": {"band_gap_eV": 0.34, "gap_type": "direct", "least_direct_gap_eV": 0.34, "band_gap_with_spin_orbit_eV": null}, "structure": {"cell": {"a": 6.795, "c": 12.183}, "sites": [["Eu", "2a", 0, 0, 0], ["Au", "4d", 0, 0.5, 0.25], ["Cl", "16k", 0.1763, 0.3286, 0.8828]], "relaxed_in": "r²SCAN+rVV10", "starting_structure": "a guess, made by putting other elements into another crystal's structure, and relaxing or resizing it with learned potentials"}, "ground_state": {"method": "r²SCAN+rVV10", "program": "our DFT code", "energy_above_hull_meV_per_atom": 5, "band_gap_eV": 0.0, "band_gap_with_spin_orbit_eV": 0.0, "magnetic_order": "antiferromagnetic"}, "notes_on_the_results": {"notes": ["The remaining notes are on the crystal's structure and ground state.", "r²SCAN puts europium's filled 4f states too high, which often closes a gap. In that functional the crystal's electrons nearly fill whole bands, so the real one may well be a semiconductor.", "Spin–orbit coupling takes the ground state's density of states at the Fermi level from 0.55 to 0.81 per eV per atom. So large a change may come from a sharp peak, and is then unreliable.", "r²SCAN+rVV10 can choose the wrong magnetic order in a metal."]}, "run_times": {"this_property": ["Our DFT code, HSE06 single point, 2 runs (22 atoms, 32 k-points, spin-polarised): 57 s to 1.8 min each on 32 vCPUs (Intel Xeon).", "Our DFT code, PBEsol+U single point, 2 runs (22 atoms, 8 k-points, spin-polarised): 29 to 41 s each on 4 vCPUs (Intel Xeon).", "Our DFT code, PBEsol+U search for the lowest filling of the orbitals (22 atoms, 8 k-points, spin-polarised, light settings): 88 s on 4 vCPUs (Intel Xeon).", "Our DFT code, HSE06 single point with band energies, 2 runs (22 atoms, 32 k-points, bands at 3 k-points, spin-polarised): 97 s to 3.0 min each on 32 vCPUs (Intel Xeon).", "Together these used 4.1 vCPU-hours."]}}